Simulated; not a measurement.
{"formula": "BaCa2YPt", "space_group": "P4/mmm", "property": "optical response and colour of a metal", "method": {"name": "r²SCAN", "program": "dft", "known_error": "In our tests on 21 metals, its reflectance near 633 nm missed the measured one by 4 percentage points in the median, but by 19 to 28 in copper, TiN and AuAl₂, and in an earlier test by 38 in VN."}, "notes": ["The spectrum is that of independent particles, without local fields or spin–orbit coupling. The free electrons' damping isn't calculated, but taken as 0.1 eV. The transitions between bands are smeared by 0.1 eV, and their lifetimes, which would smooth peaks and dips, are left out.", "A reflectance is a flat surface's at normal incidence, and the colour is that of its mirror reflection in daylight. They and ε are means over polarisations. The film is free-standing and has that mean ε, and the sunlight is AM1.5G. The sphere is far smaller than the wavelength, and a value for a range is a mean over photon energy. The dip is the lowest clear local minimum from 390 to 750 nm, and its place is only rough.", "These are the figures of the magnetic order that is given, and can change much with that order. The plasma energy and colour can be far off if the moments are false.", "The lowest plasmon is taken as the first energy at which ε₁ rises through zero with an ε₂ under 2, or under 5 if that zero is sharp. The strongest peak of energy loss can lie far higher."], "caution": "The crystal's structure or ground state is in some doubt; see the notes after the results.", "structure": {"cell": {"a": 5.826, "c": 5.47}, "sites": [["Ba", "1a", 0, 0, 0], ["Ca", "2e", 0, 0.5, 0.5], ["Y", "1c", 0.5, 0.5, 0], ["Pt", "1d", 0.5, 0.5, 0.5]], "relaxed_in": "r²SCAN", "starting_structure": "a calculated one from the Alexandria database"}, "values": {"unscreened_plasma_energy_of_free_electrons_eV": 2.4, "least_unscreened_plasma_energy_over_polarisations_eV": 2.28, "polarisation_of_plasmon_and_onset": "along c", "lowest_plasmon_eV": 7.69, "interband_onset_eV": null, "reflectance_percent": {"450 nm": 47, "550 nm": 53, "633 nm": 49, "650 nm": 50}, "permittivity_at_633_nm": {"ε1": -2.3, "ε2": 12}, "dip_in_reflectance": {"wavelength_nm": 480, "reflectance_percent": 44}, "interband_ε2": {"0.5 eV": 42, "0.75 eV": 35, "1 eV": 26, "1.25 eV": 22, "1.5 eV": 15, "2 eV": 12, "3 eV": 6.4, "5 eV": 3.2}, "plasmonic_quality_−ε1/ε2_at_633_nm": 0.19, "colour_CIELAB": {"L*": 77, "a*": -2, "b*": 5, "C*": 5}, "sunlight_absorbed_by_an_opaque_piece_percent": 46, "daylight_through_a_10_nm_film_percent": 39, "width_of_hyperbolic_range_eV": 0.0, "absorption_of_a_small_sphere_in_water_um2_per_um3": {"400 to 700 nm": 31, "700 to 1350 nm": 8.0}, "mean_interband_ε2_from_800_to_2500_nm": 27}, "ground_state": {"method": "r²SCAN", "program": "dft", "energy_above_hull_meV_per_atom": 78, "magnetic_order": "ferromagnetic"}, "notes_on_the_results": {"notes": ["The free electrons' plasma energy is 2.40 eV (2.3 across c and 2.6 along c). The plasmon is given for light polarised along c, where the crystal conducts best. That polarisation's ε₁ first rises through zero at 0.39 eV, but with an ε₂ of 36 that is too damped to count as a plasmon. The lowest zero that is sharp, or has little loss, is the plasmon at 7.69 eV. By axis, the lowest plasmons are: 7.26 eV (a zero at 4.70 eV is too damped) across c and 7.69 eV (a zero at 0.39 eV is too damped) along c.", "Up to 8 eV, the mean ε₂ of the transitions between bands has a local peak of 3.5 at 6.2 eV. For light polarised along c, the ε₂ of the transitions between bands is already over 1 at 0.3 eV, the lowest energy that is looked at, so no onset is given. A clear window, in which it stays under 1 just above the plasmon, is looked for only where the plasmon lies under 5 eV.", "At 633 nm, depending on the polarisation, it reflects 52% across c and 45% along c, a contrast of 7 points.", "Between 0.5 and 5 eV, a small sphere of it in water absorbs with its most prominent peak at 3.88 eV, where its cross-section for each volume is 78 μm² per μm³ and ε is −1.1 + 3.0i for the polarisation that absorbs most. The sphere's plasmon needs ε₁ near −3.5 and a small ε₂.", "From 4.71 eV to 6.17 eV, ε₁ is negative for one polarisation and positive for another, and that is the widest of several such stretches. But to count as hyperbolic it has to be larger in size than ε₂ in both, and no such range is 0.05 eV wide. Within that stretch it comes nearest at 5.80 eV, where ε is 0.99 + 2.8i across c and −1.4 + 2.6i along c.", "The remaining notes are on the crystal's structure and ground state.", "DFT often gives a metal weak moments that the real one lacks, so this one's may not be real."]}, "run_times": {"this_property": ["r²SCAN single point with independent-particle optics (5 atoms, 490 k-points, 245-point k-mesh for the optics, 106 bands, k·p interpolation between the k-points, spin-polarised): 2.0 min on 4 vCPUs (Intel Xeon)."]}}